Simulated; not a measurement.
{"formula": "AgSn2SeS3", "space_group": "R-3m", "property": "band gap", "method": {"name": "HSE06, without phonons or spin–orbit coupling, but for the values that name the coupling", "program": "dft", "known_error": "In our tests HSE06 closed several narrow gaps, of up to 0.3 eV, and an optical one of 0.75 eV. A zero can also be false where the real crystal has a lower symmetry."}, "notes": ["The calculation keeps the crystal's symmetry, so it could miss a gap that needs orbitals or charges to order, or atoms to pair."], "structure": {"cell": {"a": 7.787, "c": 19.025}, "sites": [["Ag", "6c", 0, 0, 0.3943], ["Sn", "3a", 0, 0, 0], ["Sn", "9d", 0.5, 0, 0.5], ["Se", "6c", 0, 0, 0.2509], ["S", "18h", 0.1564, 0.8436, 0.0916]], "relaxed_in": "r²SCAN+rVV10", "starting_structure": "a calculated one from the Alexandria database"}, "values": {"band_gap_eV": 0.0, "band_gap_with_spin_orbit_eV": 0.0}, "ground_state": {"method": "r²SCAN+rVV10", "program": "dft", "energy_above_hull_meV_per_atom": 54, "band_gap_eV": 0.0, "band_gap_with_spin_orbit_eV": 0.0, "magnetic_order": "none"}, "notes_on_the_results": {"notes": ["When HSE06 is made self-consistent with spin–orbit coupling, there is still no gap."]}, "run_times": {"this_property": ["HSE06 single point with band energies (14 atoms, 4×4×4 k-mesh, bands at 3 k-points): 2.0 min on 16 vCPUs (AMD EPYC).", "HSE06 single point (14 atoms, 4×4×4 k-mesh): 74 s on 16 vCPUs (AMD EPYC).", "r²SCAN+SOC single point with band energies (14 atoms, 108 k-points, with a search for the band edges over many further k-points): 24 s on 16 vCPUs (AMD EPYC).", "HSE06+SOC single point with band energies (14 atoms, 4×4×4 k-mesh, bands at 2 k-points): 8.7 min on 32 vCPUs (AMD EPYC).", "r²SCAN single point (14 atoms, 3×3×3 k-mesh): 7 s on 4 vCPUs (AMD EPYC).", "r²SCAN single point (14 atoms, 7×7×7 k-mesh): 15 s on 16 vCPUs (AMD EPYC).", "r²SCAN single point with band energies (14 atoms, 5×5×5 k-mesh, bands at 101 k-points): 13 s on 16 vCPUs (AMD EPYC).", "Together these used 5.7 vCPU-hours."]}}